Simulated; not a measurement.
{"formula": "Sc2NiSi", "space_group": "Amm2", "property": "orbital make-up of the electronic states", "method": {"name": "r²SCAN, with Löwdin's projections of the states", "program": "our DFT code", "known_error": "In our tests on 61 crystals, our DFT code and VASP agreed within 0.05 eV on a centre and 1 point on a share nine times in ten, but another choice of orbitals often changes a share by 10 to 60% of itself, and typically moves a centre by 0.1 eV, or by 0.3 for an early metal's d and 0.7 for a metal's p."}, "notes": ["Our DFT code projects the states on free atoms' orbitals, made orthogonal by Löwdin's method, and our own script averages over energy, so counts and shares are approximate.", "A shell's centre is the mean energy of the middle 80% of its filled states, over all its element's atoms, and its marks are the means around their 10% and 90% points. Its count includes its share of the bonds, so a formally empty shell has one too.", "Energies are from the Fermi level, and states are counted down to −12 eV, or −17 for Sc 3d and Si 3p. A shell may have gaps between its marks, so its centre is a mean and needn't be a level. Weight in a distant band can pull a mark far out, and the centre too.", "Densities of states are of both spins, and are converged to about 5%, except beside narrow peaks and in dips. Those at the Fermi level are averaged over about 0.1 eV, so beside a steep edge they take in its tail.", "The rest of the states lies in shells that aren't named, such as most elements' outer s, or in no orbital, as between the atoms. Most metals' empty p shells aren't projected on, so their neighbours' counts and shares take in part of that weight.", "The d shell of Sc is wide enough to take in part of the neighbours' states, so its weight in the filled states and at the Fermi level can be too high."], "structure": {"cell": {"a": 3.969, "b": 3.513, "c": 10.01}, "sites": [["Sc", "2a", 0, 0, 0], ["Sc", "2b", 0.5, 0, 0.2878], ["Ni", "2a", 0, 0, 0.7117], ["Si", "2b", 0.5, 0, 0.5739]], "relaxed_in": "r²SCAN", "starting_structure": "a calculated one from the Alexandria database"}, "values": {"filled_shells": {"Sc 3d": {"electrons_per_atom": 1.8, "centre_eV": -1.82, "lower_mark_eV": -4.9, "upper_mark_eV": -0.3}, "Ni 3d": {"electrons_per_atom": 8.9, "centre_eV": -2.04, "lower_mark_eV": -3.0, "upper_mark_eV": -1.1}, "Si 3p": {"electrons_per_atom": 3.4, "centre_eV": -2.77, "lower_mark_eV": -4.6, "upper_mark_eV": -0.6}}, "states_at_the_fermi_level_per_eV_per_atom": 0.52, "mean_states_per_eV_per_atom_in_ranges_from_the_fermi_level": {"−1.5 to 0 eV": 0.87, "−0.3 to 0 eV": 0.61, "0 to 0.3 eV": 0.55, "0 to 1.5 eV": 0.78}, "shares_at_the_fermi_level_percent": {"Sc 3d": 53, "Si 3p": 17, "Ni 3d": 14, "the rest": 16}, "states_at_the_fermi_level_per_eV_per_atom_of_its_element": {"Sc 3d": 0.55, "Ni 3d": 0.29, "Si 3p": 0.36}}, "ground_state": {"method": "r²SCAN", "program": "our DFT code", "energy_above_hull_meV_per_atom": 55, "magnetic_order": "none"}, "notes_on_the_results": {"notes": ["Within 1.5 eV of the Fermi level the density of states, per eV and atom and averaged over about 0.1 eV, is highest (1.46) at −1.40 eV. Within 1.5 eV of the Fermi level it is lowest (0.52) at the Fermi level.", "The remaining notes are on the crystal's structure and ground state.", "Another structure of this formula, one from Alexandria in space group P2_1/m, lies 21 meV per atom below the crystal."]}, "run_times": {"this_property": ["Our DFT code, r²SCAN single point with density of states (4 atoms, 1,089 k-points, 6,800-point k-mesh for the density of states): 22 s on 16 vCPUs (AMD EPYC)."]}}